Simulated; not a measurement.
{"formula": "TbMoO4Br", "space_group": "P-1", "property": "band gap", "method": {"name": "HSE06, without phonons or spin–orbit coupling", "program": "our DFT code", "known_error": "In our tests on 25 oxides of early transition metals to which it gave 2 to 4 eV, HSE06 missed the measured gap, mostly an edge of absorption, by 0.4 eV on average, and was usually too wide."}, "notes": ["Real 4f levels can lie within the gap, and absorb light below it.", "Coordinates of k are in the reciprocal axes of the conventional cell.", "The remaining notes are on the crystal's structure and ground state.", "Tb is calculated as trivalent, with its 4f electrons held in the core, so their moment and levels are left out. Its PAW file is pslibrary's, regenerated with an added f projector that was set by agreement with VASP."], "caution": "The crystal's structure or ground state is in some doubt; see the notes after the results.", "values": {"band_gap_eV": 2.82, "gap_type": "indirect", "valence_top_at": "zone-boundary point k = (0, 0.5, −0.5)", "conduction_bottom_at": "zone-boundary point k = (0.5, 0, −0.5)", "least_direct_gap_eV": 3.14, "least_direct_gap_at": "zone-boundary point k = (0, 0.5, −0.5)"}, "structure": {"cell": {"a": 6.869, "b": 7.22, "c": 10.972, "alpha": 105.12, "beta": 107.48, "gamma": 93.13}, "sites": [["Tb", "2i", 0.1099, 0.3469, 0.233], ["Tb", "2i", 0.1464, 0.1217, 0.7322], ["Mo", "2i", 0.2317, 0.8131, 0.1335], ["Mo", "2i", 0.2743, 0.5932, 0.6285], ["O", "2i", 0.1037, 0.017, 0.1804], ["O", "2i", 0.1234, 0.649, 0.2012], ["O", "2i", 0.1571, 0.7934, 0.7015], ["O", "2i", 0.1677, 0.7287, 0.96], ["O", "2i", 0.1716, 0.5082, 0.4533], ["O", "2i", 0.2153, 0.4157, 0.7009], ["O", "2i", 0.4591, 0.3504, 0.328], ["O", "2i", 0.501, 0.132, 0.7938], ["Br", "2i", 0.2419, 0.0102, 0.4825], ["Br", "2i", 0.3103, 0.2865, 0.021]], "relaxed_in": "r²SCAN", "starting_structure": "a calculated one from the Materials Project"}, "ground_state": {"method": "r²SCAN", "program": "our DFT code", "energy_above_hull_meV_per_atom": 0, "band_gap_eV": 2.1, "magnetic_order_without_4f_moments": "none"}, "notes_on_the_results": {"notes": ["The remaining notes are on the crystal's structure and ground state.", "Learned potentials relaxed some other structures of this formula and put them higher, and DFT didn't calculate them, so one may still be lower.", "Tb's filled 4f level can really lie above the anions' bands, and narrow the gap greatly. Tb₂O₃'s measured optical gap is 3.8 eV (quoted by Gillen et al., arXiv:1208.0503), while in our test HSE06 gave 5.1 with Tb's 4f shell frozen."]}, "run_times": {"this_property": ["Our DFT code, HSE06 single point with band energies (28 atoms, 20 k-points, bands at 6 k-points): 4.8 min on 32 vCPUs (AMD EPYC)."]}}